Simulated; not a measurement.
{"formula": "Sr6YCr(BO3)6", "space_group": "R-3", "property": "Bader charges", "method": {"name": "r²SCAN+U (U = 1 eV on Cr), with Bader's analysis of the density", "program": "our DFT code", "known_error": "In our tests on over 100 crystals, our DFT code's and VASP's mean charges of an element differed by 0.01 e in the median, and by about 0.3 e at most, in perchlorates, where our DFT code's match a calculation with all the electrons."}, "notes": ["Sites are numbered by element in the order of the structure's list, and are given only where an element's atoms differ by 0.05 e or more.", "A Bader charge is not an oxidation state: in a salt it's usually smaller, and in an alloy it also counts how the atoms share the space.", "Our own script averages the atoms' charges, and gives any maximum of the density on a bond between two like atoms of a non-metal or metalloid to those atoms.", "The remaining notes are on the crystal's structure and ground state.", "In our tests on oxides, the gap in r²SCAN with a U missed measured ones by 0.5 eV on average, and was about as often too wide as too narrow.", "r²SCAN+U can choose the wrong magnetic order, or give one to a crystal that really has none."], "caution": "The crystal's structure or ground state is in some doubt; see the notes after the results.", "structure": {"cell": {"a": 12.194, "c": 9.142}, "sites": [["Sr", "18f", 0.0426, 0.4716, 0.3049], ["Y", "3a", 0, 0, 0], ["Cr", "3b", 0, 0, 0.5], ["B", "18f", 0.0571, 0.1924, 0.2414], ["O", "18f", 0.0071, 0.2632, 0.1909], ["O", "18f", 0.0326, 0.8715, 0.1509], ["O", "18f", 0.0432, 0.157, 0.3874]], "relaxed_in": "r²SCAN+U (U = 1 eV on Cr)", "starting_structure": "a calculated one from the Materials Cloud three-dimensional crystals database, as copied in the data set Massive Atomic Diversity"}, "values": {"mean_charges_e": {"Sr": 1.66, "Y": 2.29, "Cr": 1.92, "B": 2.39, "O": -1.58}, "charges_of_unlike_sites_e": {"O1": -1.61, "O2": -1.59, "O3": -1.54}, "mean_basin_volumes_Å3": {"Sr": 16.3, "Y": 12.3, "Cr": 7.8, "B": 1.5, "O": 14.8}}, "ground_state": {"method": "r²SCAN+U", "program": "our DFT code", "energy_above_hull_meV_per_atom": 0, "magnetic_order": "ferromagnetic", "kind_of_order_is_decided_in_this_method": false}, "notes_on_the_results": {"notes": ["The remaining notes are on the crystal's structure and ground state.", "The magnetic order is undecided, since the lowest states are too close to rank with confidence. The spins lie 7.7 Å or more apart and hardly couple, so they would be paramagnetic at all but the lowest temperatures."]}, "run_times": {"this_property": ["Our DFT code, r²SCAN+U single point with Bader charges (32 atoms, 128 k-points, spin-polarised): 79 s on 16 vCPUs (AMD EPYC)."]}}